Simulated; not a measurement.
{"formula": "Ta4MnSi3", "space_group": "I4/mcm", "property": "electric field gradients and quadrupole couplings", "method": {"name": "r²SCAN", "program": "dft", "known_error": "In our tests on 74 crystals, none a known magnet or with a U, 83 quadrupole couplings lay typically 10% from the measured ones, but small ones can be far off, and in four salts with nearly degenerate d orbitals Fe's Mössbauer splittings were mostly 1.6 to 3 times too large."}, "notes": ["The gradients are for atoms at rest. Vzz is the tensor's principal value of largest size. A coupling is the size of eQVzz/h, for the isotope's tabulated quadrupole moment Q (Stone, IAEA, INDC(NDS)-0833, 2021). A site's number counts its element's sites in the structure's order.", "Spin–orbit coupling is left out, which can move the gradients at and beside Ta. In our tests it moved some heavy elements' by next to nothing, and Bi's in Bi₂Se₃ by over half.", "The gradients are those of the magnetic state, whose order, uneven filling of the orbitals or slight distortion can give a site a gradient or an asymmetry that the structure's symmetry forbids. Where it makes a site's atoms differ, the largest is given. An NQR line leaves out the hyperfine field of that order, which would split it.", "The remaining notes are on the crystal's structure and ground state.", "r²SCAN can give a metal moments that are too large, or that the real one lacks, and can choose the wrong order."], "caution": "Some of these results are doubtful; see the notes after them.", "structure": {"cell": {"a": 9.889, "c": 4.934}, "sites": [["Ta", "16k", 0.0809, 0.2179, 0], ["Mn", "4b", 0, 0.5, 0.25], ["Si", "4a", 0, 0, 0.25], ["Si", "8h", 0.1556, 0.6556, 0]], "relaxed_in": "r²SCAN", "starting_structure": "a guess, made by putting other elements into a known structure and scaling its cell"}, "values": {"sites": {"Ta": {"Vzz_1e21_V_per_m2": 9.46, "asymmetry": 0.78, "isotope": "181Ta", "quadrupole_coupling_size_MHz": 725, "highest_NQR_line_MHz": 145}, "Mn": {"Vzz_1e21_V_per_m2": -5.27, "asymmetry": 0.2, "Vzz_axis": "along c (towards a neighbouring Mn)", "isotope": "55Mn", "quadrupole_coupling_size_MHz": 42.0, "highest_NQR_line_MHz": 12.5}, "Si1": {"Vzz_1e21_V_per_m2": 3.4, "asymmetry": 0.0}, "Si2": {"Vzz_1e21_V_per_m2": 2.7, "asymmetry": 0.17}}}, "ground_state": {"method": "r²SCAN", "program": "dft", "energy_above_hull_meV_per_atom": 48, "magnetic_order": "antiferromagnetic"}, "notes_on_the_results": {"notes": ["By Löwdin's projections, Mn's d orbitals hold 5.77 electrons, and dxy + dx²−y² − (dxz + dyz)/2 − dz² is −0.15, with z along the axis of Vzz. These counts move charge from anions to cations, so they compare only between sites with like neighbours, and to about 0.03 electron. A positive imbalance makes Vzz more positive, but uneven p orbitals, which aren't counted, often outweigh it.", "At Ta, Si1 and Si2, a coarser mesh of k-points may change the gradient by up to a quarter, or by 0.04 × 10²¹ V/m² where it is small.", "The remaining notes are on the crystal's structure and ground state.", "A non-collinear magnetic order, of which none was calculated, is likely to be lower.", "In its magnetic order, a distortion shifts atoms by up to 0.01 Å, which is averaged out in the structure that is given."]}, "run_times": {"this_property": ["r²SCAN single point with electric field gradients, 2 runs (64 atoms, spin-polarised): 88 s (54 k-points) and 2.5 min (108 k-points) on 16 vCPUs (AMD EPYC).", "r²SCAN single point (64 atoms, 96 k-points, spin-polarised): 2.7 min on 16 vCPUs (AMD EPYC).", "Together these used 1.8 vCPU-hours."]}}